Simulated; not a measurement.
{"reaction": "Ge(OtBu)4 + H2O → Ge(OH)(OtBu)3 + tBuOH", "what": "Exchange of OtBu in tetrakis(tert-butoxy)germane with H2O, in the gas", "ligands": {"OtBu": "tert-butoxo", "OH": "hydroxo"}, "about": "Each species is calculated as one uncharged molecule in vacuum, in its lowest form found, whatever its form in a real solid, liquid or vapour. Molecules are chosen to fill series, and some have never been made.", "series": ["Exchange of OtBu in M(OtBu)4 with H2O, in the gas", "Exchange of X in GeX4 with H2O, in the gas", "Exchange of OtBu in Ge(OtBu)4 with a co-reactant, in the gas"], "method": {"program": "The DFT code, in Gaussian basis sets, with all electrons and scalar relativity (X2C).", "structures": "Shapes, conformers and spins were searched with the learned potential OrbMol-v2. The lowest few of each spin were then relaxed in PBE0-D3(BJ), which also gave the harmonic vibrations. That used x2c-TZVPPall on C and H, and the energies' basis on other atoms.", "energies": "Single points on those structures, each with a search for lower electronic states, in x2c-TZVPPall (quadruple zeta from K on) with added diffuse functions, and with no counterpoise correction. Open shells are unrestricted, and so is a singlet where that lowers it. Each species has the spin that is lowest in ωB97M-V, which is the main method. ωB97M(2) is a double hybrid.", "thermal_terms": "An ideal gas at 1 bar, of rigid rotors with PBE0-D3(BJ)'s unscaled harmonic vibrations. The entropy of modes under about 100 cm⁻¹ is damped by Grimme's formula. Only one conformer counts, so entropies and free energies of floppy molecules are rough. All the methods share these terms, and the spin–orbit shift.", "charges_and_bond_orders": "Intrinsic charges and spin populations come from the DFT code's own form of intrinsic atomic orbitals, and bond orders are Wiberg–Mayer indices in similar orbitals.", "spin_orbit_coupling": "Only degenerate radicals' first-order lowering is counted, from their PBE0 orbitals, or for a free atom from the DFT code's built-in PBE atom."}, "check_against_measurements": "This reaction counts as unchecked, as the check had too few cases like it. On 30 measured exchange enthalpies (nearly all the mean, per ligand, of replacing all of a centre's halides, methyls or hydrides with HF or water), ωB97M-V is off by a mean of 5 kJ/mol (11%), and passes the marks that were set beforehand.", "check_of_the_search": "Of 139 random reactions that were searched again, with 2.5 times the effort and other random starts, 0 of 263 species and 2 of 32 saddles came out over 4 kJ/mol lower. The largest fall in a barrier was 41 kJ/mol (13%). The reaction enthalpies moved by a mean of 0.1 kJ/mol (0.04%). That leaves out 1 whose repeat hadn't ended.", "products_less_reactants": {"enthalpy_at_298_K_kJ_per_mol": {"ωB97M-V": 10.7, "PBE0-D3(BJ)": 6.6, "r²SCAN-D4": 5.5, "ωB97M(2)": 9.3}, "agreement": "The 4 values agree on its sign. They span 5 kJ/mol, or 48% of ωB97M-V's.", "its_parts_kJ_per_mol": {"ωB97M-V electronic energy": 9.7, "spin–orbit shift": 0.0, "PBE0-D3(BJ) zero-point energy": 4.7, "heating to 298 K": -3.8}, "PBE0-D3(BJ)_entropy_at_298_K_J_per_mol_K": 57, "ωB97M-V_Gibbs_energy_at_1_bar_kJ_per_mol": {"298 K": -6, "500 K": -20, "700 K": -34}, "D3(BJ)_dispersion's_part_of_PBE0's_value_kJ_per_mol": 19.8}, "barrier": {"path": "One step, in the reactant's spin, in which one molecule of the co-reactant binds to the centre, and passes a hydrogen to the leaving ligand's donor atom. No other mechanism was searched, and one may be faster. Any complex of the two reactants isn't calculated here. Where a Lewis acid meets a base such as NH3 or H2O, the barrier from their complex can be higher by 100 kJ/mol or more.", "search": "It's the lowest found in 48 tries with the learned potential OrbMol-v2, refined in PBE0-D3(BJ). Only the potential's own saddle, which lies close by, was followed downhill to both sides.", "check_against_measurements": "This kind of step is unchecked, as the check had no such case. A check on 9 measured activation energies (of β-hydride elimination from alkyls of B, Al and Ga, and of the decay of SiH4, Si2H6 and GeH4) missed its marks, as only 5 gave a saddle in PBE0. With ωB97M-V added for such saddles, 9 of the same cases give one, and ωB97M-V is off by a mean of 10 kJ/mol (6.3%), and most on Si2H6, whose saddle lies under its products. Its changes between like molecules are 83% off, and too few are clear for a verdict.", "from_the_separate_reactants_to_the_saddle_without_tunnelling": {"enthalpy_at_298_K_kJ_per_mol": {"ωB97M-V": 82.5, "PBE0-D3(BJ)": 78.2, "r²SCAN-D4": 68.4, "ωB97M(2)": 86.7}, "agreement": "The 4 values agree on its sign. They span 18 kJ/mol, or 22% of ωB97M-V's.", "its_parts_kJ_per_mol": {"ωB97M-V electronic energy": 87.2, "spin–orbit shift": 0.0, "PBE0-D3(BJ) zero-point energy": 1.8, "heating to 298 K": -6.5}, "PBE0-D3(BJ)_entropy_at_298_K_J_per_mol_K": -157, "ωB97M-V_Gibbs_energy_at_1_bar_kJ_per_mol": {"298 K": 129, "500 K": 161, "700 K": 191}, "D3(BJ)_dispersion's_part_of_PBE0's_value_kJ_per_mol": -13.1}, "saddle_in_PBE0-D3(BJ)": {"imaginary_wavenumber_cm⁻¹": 718, "breaking": [{"bond": "O–H", "length_Å": 1.28, "order": 0.35}, {"bond": "Ge–O", "length_Å": 1.951, "order": 0.48}], "forming": [{"bond": "O–H", "length_Å": 1.128, "order": 0.48}, {"bond": "Ge–O", "length_Å": 2.039, "order": 0.41}], "moving_hydrogen's_intrinsic_charge_e": 0.38, "centre's_intrinsic_charge_e": 1.58, "atoms_Å": "Ge 0.000 0.000 0.000; C 3.449 -1.487 0.618; C 2.114 -1.974 1.143; C 2.249 -2.527 2.550; C 1.483 -2.996 0.214; O 1.242 -0.820 1.261; H 3.883 -0.757 1.303; H 3.317 -1.019 -0.355; H 4.142 -2.326 0.524; H 1.281 -2.854 2.935; H 2.656 -1.770 3.222; H 2.922 -3.386 2.552; H 0.505 -3.306 0.588; H 1.359 -2.578 -0.784; H 2.118 -3.881 0.145; C -2.819 -2.296 0.023; C -2.578 -1.075 -0.851; C -3.293 0.150 -0.304; C -3.055 -1.354 -2.271; O -1.172 -0.848 -0.992; H -2.470 -2.115 1.037; H -2.286 -3.156 -0.388; H -3.883 -2.537 0.053; H -3.006 0.345 0.728; H -3.052 1.030 -0.903; H -4.374 -0.003 -0.335; H -4.123 -1.578 -2.280; H -2.518 -2.207 -2.688; H -2.876 -0.488 -2.911; C 2.664 0.749 -2.963; C 1.269 0.266 -2.585; C 0.952 -1.021 -3.337; C 0.246 1.342 -2.923; O 1.335 -0.005 -1.186; H 3.407 -0.009 -2.708; H 2.728 0.947 -4.035; H 2.911 1.665 -2.424; H -0.024 -1.400 -3.039; H 0.953 -0.848 -4.415; H 1.706 -1.779 -3.114; H -0.762 1.014 -2.668; H 0.456 2.263 -2.377; H 0.274 1.561 -3.992; C 0.409 2.455 2.454; C 0.456 2.682 0.947; C -0.186 4.016 0.602; C 1.898 2.652 0.465; O -0.352 1.709 0.285; H 0.879 1.507 2.721; H -0.626 2.458 2.806; H 0.942 3.250 2.979; H -1.226 4.031 0.932; H -0.168 4.172 -0.478; H 0.346 4.839 1.082; H 2.366 1.689 0.673; H 1.947 2.823 -0.610; H 2.473 3.432 0.967; O -0.921 -0.503 1.748; H 0.298 -0.867 1.877; H -1.127 0.306 2.220"}}, "rates": {"method": "Transition-state theory for this one path, with no tunnelling or recrossing, for a free precursor molecule in 100 Pa of the co-reactant. It's capped where the step or its reverse would outrun the collisions of hard spheres 5 Å across. Where the two bind by over about 90 kJ/mol, most of the precursor can be held as their complex, and reacts more slowly than this. It's the forward rate alone, in the high-pressure limit, so a small molecule at a reactor's pressure can be far slower, and a surface far faster. The rates aren't checked against measurements, and an error of 10 kJ/mol changes one 8-fold at 300 °C. The methods share their entropies, whose error can be tenfold too, and isn't in the spread.", "200 °C": {"log10_of_the_rate_per_s": {"ωB97M-V": -7.3, "PBE0-D3(BJ)": -6.8, "r²SCAN-D4": -5.7, "ωB97M(2)": -7.7}, "spread_across_methods_in_powers_of_ten": 2.0, "in_ωB97M-V": {"set_by": "the saddle", "ΔH_kJ_per_mol": 82, "log10_of_the_prefactor_of_exp(−ΔH/RT)_per_s": 1.8}}, "300 °C": {"log10_of_the_rate_per_s": {"ωB97M-V": -5.6, "PBE0-D3(BJ)": -5.2, "r²SCAN-D4": -4.3, "ωB97M(2)": -6.0}, "spread_across_methods_in_powers_of_ten": 1.7, "in_ωB97M-V": {"set_by": "the saddle", "ΔH_kJ_per_mol": 83, "log10_of_the_prefactor_of_exp(−ΔH/RT)_per_s": 1.9}}, "400 °C": {"log10_of_the_rate_per_s": {"ωB97M-V": -4.4, "PBE0-D3(BJ)": -4.1, "r²SCAN-D4": -3.3, "ωB97M(2)": -4.7}, "spread_across_methods_in_powers_of_ten": 1.4, "in_ωB97M-V": {"set_by": "the saddle", "ΔH_kJ_per_mol": 83, "log10_of_the_prefactor_of_exp(−ΔH/RT)_per_s": 2.1}}}, "species": [{"species": "Ge(OtBu)4", "name": "tetrakis(tert-butoxy)germane", "formula": "C16H36GeO4", "spin": "singlet", "starts_relaxed": {"by the learned potential": 48, "by DFT, until clearly higher": 2}, "in_PBE0-D3(BJ)": {"bonds_to_the_centre": [{"ligand": "OtBu", "count": 4, "distances_Å": {"Ge–O": 1.751}, "bond_order": 0.79, "relaxed_force_constant_N_per_m": 396, "ligand's_intrinsic_charge_e": -0.4}], "angles_degrees": {"O–Ge–O": [107, 114]}, "centre's_charge_e": {"intrinsic": 1.6, "Bader": 2.5}, "dipole_moment_D": 0.01, "highest_filled_level_eV": -7.69, "orbital_gap_eV": 7.43, "zero_point_energy_kJ_per_mol": 1325.8, "entropy_at_298_K_J_per_mol_K": 731, "strongest_harmonic_infrared_bands_[cm⁻¹,km/mol]": [[992, 784], [1215, 502], [1391, 155], [3051, 208], [3136, 362]], "atoms_Å": "Ge 0.000 0.000 0.000; C 2.989 -1.471 1.115; C 1.565 -1.958 1.336; C 1.429 -2.614 2.700; C 1.153 -2.929 0.241; O 0.688 -0.824 1.383; H 3.273 -0.775 1.907; H 3.071 -0.961 0.155; H 3.689 -2.310 1.128; H 0.402 -2.947 2.860; H 1.686 -1.903 3.486; H 2.092 -3.477 2.781; H 0.118 -3.247 0.375; H 1.248 -2.472 -0.746; H 1.791 -3.814 0.263; C -2.636 -1.238 1.221; C -2.630 -1.036 -0.287; C -3.444 0.192 -0.668; C -3.168 -2.273 -0.986; O -1.294 -0.880 -0.785; H -2.255 -0.355 1.737; H -2.018 -2.093 1.498; H -3.654 -1.419 1.572; H -3.027 1.084 -0.200; H -3.431 0.327 -1.751; H -4.482 0.080 -0.348; H -4.204 -2.459 -0.700; H -2.570 -3.147 -0.722; H -3.124 -2.141 -2.068; C 2.467 1.138 -2.964; C 1.115 0.584 -2.547; C 0.763 -0.647 -3.368; C 0.041 1.652 -2.689; O 1.283 0.196 -1.176; H 3.242 0.384 -2.821; H 2.457 1.432 -4.015; H 2.722 2.011 -2.360; H -0.186 -1.067 -3.033; H 0.681 -0.393 -4.427; H 1.539 -1.406 -3.256; H -0.937 1.266 -2.395; H 0.272 2.518 -2.068; H -0.027 1.980 -3.728; C -0.305 1.940 2.917; C -0.047 2.416 1.495; C -0.726 3.753 1.246; C 1.446 2.525 1.226; O -0.676 1.507 0.580; H 0.146 0.960 3.075; H -1.378 1.865 3.097; H 0.117 2.641 3.640; H -1.802 3.662 1.400; H -0.552 4.081 0.220; H -0.340 4.514 1.926; H 1.947 1.571 1.403; H 1.632 2.826 0.195; H 1.894 3.267 1.889"}}, {"species": "H2O", "name": "water", "formula": "H2O", "smiles": "O", "spin": "singlet"}, {"species": "Ge(OH)(OtBu)3", "name": "tris(tert-butoxy)(hydroxy)germane", "formula": "C12H28GeO4", "spin": "singlet", "starts_relaxed": {"by the learned potential": 48, "by DFT, until clearly higher": 2}, "in_PBE0-D3(BJ)": {"bonds_to_the_centre": [{"ligand": "OH", "count": 1, "distances_Å": {"Ge–O": 1.761}, "bond_order": 0.78, "relaxed_force_constant_N_per_m": 398, "ligand's_intrinsic_charge_e": -0.42}, {"ligand": "OtBu", "count": 3, "distances_Å": {"Ge–O": 1.749}, "bond_order": 0.8, "relaxed_force_constant_N_per_m": 404, "ligand's_intrinsic_charge_e": -0.4}], "angles_degrees": {"O–Ge–O": [103, 107, 108, 109, 114, 115]}, "centre's_charge_e": {"intrinsic": 1.62, "Bader": 2.5}, "dipole_moment_D": 0.69, "highest_filled_level_eV": -7.8, "orbital_gap_eV": 7.46, "zero_point_energy_kJ_per_mol": 1030.9, "entropy_at_298_K_J_per_mol_K": 654, "strongest_harmonic_infrared_bands_[cm⁻¹,km/mol]": [[941, 166], [992, 525], [1214, 345], [3051, 149], [3137, 237]], "atoms_Å": "Ge 0.000 0.000 0.000; O 0.302 0.612 1.623; H 0.076 -0.057 2.274; C -0.666 -3.390 -0.623; C -1.628 -2.215 -0.706; C -1.657 -1.641 -2.114; C -3.025 -2.632 -0.277; O -1.228 -1.219 0.248; H -0.977 -4.190 -1.299; H 0.342 -3.075 -0.894; H -0.646 -3.786 0.394; H -2.315 -0.772 -2.164; H -0.658 -1.338 -2.435; H -2.021 -2.390 -2.819; H -3.705 -1.781 -0.323; H -3.008 -3.003 0.748; H -3.408 -3.421 -0.927; C -0.596 3.449 0.086; C -1.358 2.394 -0.702; C -1.821 2.952 -2.038; C -2.545 1.878 0.095; O -0.458 1.328 -1.043; H -0.230 3.034 1.026; H -1.241 4.301 0.309; H 0.256 3.807 -0.494; H -2.350 2.185 -2.605; H -0.964 3.283 -2.624; H -2.491 3.800 -1.889; H -3.065 1.090 -0.452; H -3.251 2.689 0.285; H -2.228 1.478 1.060; C 2.907 1.112 -0.488; C 2.518 -0.111 -1.304; C 3.636 -1.140 -1.279; C 2.179 0.277 -2.735; O 1.387 -0.779 -0.722; H 3.814 1.564 -0.893; H 3.090 0.837 0.552; H 2.118 1.867 -0.515; H 3.865 -1.426 -0.252; H 3.335 -2.035 -1.827; H 4.539 -0.738 -1.740; H 1.346 0.981 -2.750; H 3.039 0.741 -3.222; H 1.897 -0.609 -3.307"}}, {"species": "tBuOH", "name": "tert-butanol", "formula": "C4H10O", "smiles": "CC(C)(C)O", "spin": "singlet"}], "run_times": ["search over shapes, conformers and spins, with the learned potential OrbMol-v2, 4 runs (3 to 57 atoms): 13 to 823 s each on 4 vCPUs (AMD EPYC).", "PBE0-D3(BJ) relaxations and vibrations, in the DFT code (57 atoms): 730 s on 32 vCPUs (AMD EPYC).", "single points in four functionals, with PBE0's charges and bond orders, in the DFT code, 2 runs (57 to 60 atoms): 448 to 831 s each on 32 vCPUs (AMD EPYC, Intel Xeon).", "PBE0-D3(BJ) relaxations and vibrations, in the DFT code, 2 runs (3 to 15 atoms): 7 to 30 s each on 4 vCPUs (AMD EPYC).", "single points in four functionals, with PBE0's charges and bond orders, in the DFT code, 2 runs (3 to 15 atoms): 13 to 38 s each on 4 vCPUs (AMD EPYC).", "PBE0-D3(BJ) relaxations and vibrations, in the DFT code (45 atoms): 733 s on 16 vCPUs (AMD EPYC).", "single points in four functionals, with PBE0's charges and bond orders, in the DFT code (45 atoms): 458 s on 16 vCPUs (AMD EPYC).", "search for the saddle point, with the learned potential OrbMol-v2 (60 atoms): 4,855 s on 4 vCPUs (AMD EPYC).", "PBE0-D3(BJ) saddle search and vibrations, in the DFT code (60 atoms): 833 s on 32 vCPUs (Intel Xeon)."]}